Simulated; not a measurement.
{"formula": "SrLa4Al4TiO15", "space_group": "Cmmm", "property": "spin–orbit splittings at the band edges", "method": {"name": "r²SCAN with spin–orbit coupling", "program": "dft", "known_error": "In our tests on 11 semiconductors with no atom heavier than tellurium, r²SCAN's split-off energies were typically 5% under the measured ones (in Carrier and Wei, arXiv:cond-mat/0403409), while its gaps are usually too narrow, and its spin splittings have had only one test against measurement (Sakano et al., arXiv:1205.3005)."}, "notes": ["The bands, and so the gap, were made self-consistent with spin–orbit coupling, with no atom moved.", "The crystal has an inversion, which with time reversal keeps every level twofold, so no band's spins are split.", "Coordinates of k are in the reciprocal axes of the conventional cell.", "The remaining notes are on the crystal's structure and ground state.", "In a wide-gap oxide of Ti, V, Nb, Ta, Mo or W, the gap in r²SCAN is typically 0 to 15% below the measured edge of absorption, by our tests."], "structure": {"cell": {"a": 5.378, "b": 26.954, "c": 3.822}, "sites": [["Sr", "2a", 0, 0, 0], ["La", "4i", 0, 0.2, 0], ["La", "4i", 0, 0.3973, 0], ["Al", "4j", 0, 0.1013, 0.5], ["Al", "4j", 0, 0.2992, 0.5], ["Ti", "2c", 0.5, 0, 0.5], ["O", "2b", 0.5, 0, 0], ["O", "4f", 0.25, 0.25, 0.5], ["O", "4i", 0, 0.1031, 0], ["O", "4i", 0, 0.2998, 0], ["O", "8q", 0.2485, 0.4478, 0.5], ["O", "8q", 0.2487, 0.3491, 0.5]], "relaxed_in": "r²SCAN", "starting_structure": "a calculated one from the Alexandria database"}, "values": {"r²SCAN_gap_without_the_coupling_eV": 3.09, "r²SCAN_gap_with_the_coupling_eV": 3.08, "valence_top_at": "zone-boundary point k = (0, 1, 0.5)", "conduction_bottom_at": "Γ", "valence_spin_splitting_meV": 0, "valence_spin_splitting_coefficient_α_eV_Å": 0, "conduction_spin_splitting_meV": 0, "conduction_spin_splitting_coefficient_α_eV_Å": 0}, "ground_state": {"method": "r²SCAN", "program": "dft", "energy_above_hull_meV_per_atom": 9, "magnetic_order": "none"}, "notes_on_the_results": {"notes": ["Without the coupling, neither edge is a threefold level that lies clear of the other bands, so no split-off energy is given."]}, "run_times": {"this_property": ["r²SCAN+SOC single point with band energies (25 atoms, 30 k-points, with a search for the band edges over many further k-points): 26 s on 16 vCPUs (AMD EPYC)."]}}